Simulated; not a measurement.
{"formula": "HfPdAu4", "space_group": "C2/m", "property": "orbital make-up of the electronic states", "method": {"name": "r²SCAN, with Löwdin's projections of the states", "program": "our DFT code", "known_error": "In our tests on 61 crystals, our DFT code and VASP agreed within 0.05 eV on a centre and 1 point on a share nine times in ten, but another choice of orbitals often changes a share by 10 to 60% of itself, and typically moves a centre by 0.1 eV, or by 0.3 for an early metal's d and 0.7 for a metal's p."}, "notes": ["Our DFT code projects the states on free atoms' orbitals, made orthogonal by Löwdin's method, and our own script averages over energy, so counts and shares are approximate.", "A shell's centre is the mean energy of the middle 80% of its filled states, over all its element's atoms, and its marks are the means around their 10% and 90% points. Its count includes its share of the bonds, so a formally empty shell has one too.", "Energies are from the Fermi level, and states are counted down to −12 eV, or −17 for Hf 5d. A shell may have gaps between its marks, so its centre is a mean and needn't be a level. Weight in a distant band can pull a mark far out, and the centre too.", "Densities of states are of both spins, and are converged to about 5%, except beside narrow peaks and in dips. Those at the Fermi level are averaged over about 0.1 eV, so beside a steep edge they take in its tail.", "The rest of the states lies in shells that aren't named, such as most elements' outer s, or in no orbital, as between the atoms. Most metals' empty p shells aren't projected on, so their neighbours' counts and shares take in part of that weight.", "These states are calculated without spin–orbit coupling, which would split Au 5d and Hf 5d."], "values": {"filled_shells": {"Hf 5d": {"electrons_per_atom": 3.0, "centre_eV": -3.33, "lower_mark_eV": -6.8, "upper_mark_eV": -0.3}, "Pd 4d": {"electrons_per_atom": 9.4, "centre_eV": -2.8, "lower_mark_eV": -5.3, "upper_mark_eV": -1.3}, "Au 5d": {"electrons_per_atom": 9.6, "centre_eV": -4.9, "lower_mark_eV": -6.6, "upper_mark_eV": -2.9}}, "states_at_the_fermi_level_per_eV_per_atom": 0.3, "mean_states_per_eV_per_atom_in_ranges_from_the_fermi_level": {"−1.5 to 0 eV": 0.47, "−0.3 to 0 eV": 0.41, "0 to 0.3 eV": 0.23, "0 to 1.5 eV": 0.39}, "shares_at_the_fermi_level_percent": {"Hf 5d": 39, "Au 5d": 13, "Pd 4d": 13, "the rest": 35}, "states_at_the_fermi_level_per_eV_per_atom_of_its_element": {"Hf 5d": 0.71, "Pd 4d": 0.24, "Au 5d": 0.061}}, "structure": {"cell": {"a": 5.079, "b": 8.718, "c": 5.068, "beta": 112.55}, "sites": [["Hf", "2a", 0, 0, 0], ["Pd", "2d", 0, 0.5, 0.5], ["Au", "4g", 0, 0.3347, 0], ["Au", "4h", 0, 0.1631, 0.5]], "relaxed_in": "r²SCAN", "starting_structure": "a calculated one from the Alexandria database"}, "ground_state": {"method": "r²SCAN", "program": "our DFT code", "energy_above_hull_meV_per_atom": 46, "magnetic_order": "none"}, "notes_on_the_results": {"notes": ["Within 1.5 eV of the Fermi level the density of states, per eV and atom and averaged over about 0.1 eV, is highest (0.69) at the lower end of that range. Within 1.5 eV of the Fermi level it is lowest (0.22) at +0.20 eV."]}, "run_times": {"this_property": ["Our DFT code, r²SCAN single point with density of states (6 atoms, 648 k-points, 3,584-point k-mesh for the density of states): 37 s on 16 vCPUs (AMD EPYC)."]}}